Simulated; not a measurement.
{"reaction": "[Ni(H₂O)₆]²⁺ + C₂H₈N₂ ⇌ [Ni(C₂H₈N₂)(H₂O)₄]²⁺ + 2 H₂O", "what": "Binding of C₂H₈N₂, to give Ni(II) with 1 × ethylenediamine, at a net charge of +2", "ligand": {"name": "ethylenediamine", "as_a_neutral_molecule": "C₂H₈N₂", "SMILES_without_its_movable_protons,_and_with_its_donors_numbered": "[NH2:1]CC[NH2:2]"}, "about": "An equilibrium in water at 25 °C and infinite dilution, of the sort that decides what wet etches, cleans and polishes dissolve and keep in solution. A complex here has one central atom, and is given in its lowest form found, with whatever number of bound waters that has. Ions and ligands are crossed to fill series, so many of these species would really precipitate, polymerise or react further, or form too slowly to be seen, and none of that is considered.", "series": ["Binding of C₂H₈N₂, to give M(II) with 1 × ethylenediamine, at a net charge of +2", "Binding of L, with a charge of 0, to give Ni(II) with 1 × L, at a net charge of +2", "Binding of C₂H₈N₂, to give Ni(II) with n × ethylenediamine, at a net charge of +2"], "method": {"solvent": "There are two models of the water, both inside a continuum. The fuller one gives each solute 12 explicit outer waters, beyond any that are bound to its centre. The other has no outer waters. The continuum has no hydrogen bonds, and hydrates small or highly charged ions too weakly, so without outer waters a reaction that neutralises charge is often too favourable by many powers of ten.", "structures": "The learned potential OrbMol-v2, with a cheap continuum and corrections from DFT, searched the number of bound waters, the donors, the protons' places, the shape and the conformation. The lowest forms were then relaxed in B3LYP-D4 by PySCF, in C-PCM water with SMD's radii, with def2-SVP on H to F, def2-TZVP on heavier atoms (less the main groups' f functions), and diffuse functions on N, chalcogens and halogens. They were ranked by their free energy in ωB97M-V, the main method, less 8 kJ/mol for each bound water, which is our estimate of its gain from outer waters. The lowest was given outer waters, as were any close second and any likely form with one or two more bound waters, which may last only among outer ones. The lowest of those was then taken, by that method and the potential's vibrations, or by DFT's own where those were in doubt. It's used in every method. The model with no outer waters uses the form from which that cluster was begun, which needn't be its own lowest. Except under its clusters, a species is described below as it is with no outer waters.", "outer_waters": "The learned potential searched about 250 arrangements of the outer waters on that form, and B3LYP-D4 relaxed the whole of the likeliest cluster in which the solute keeps its protons and ligands. Its vibrations are from one-sided differences of DFT's forces, less the potential's estimate of their anharmonic error. A solute X has the chemical potential of X(H₂O)₁₂, less that of (H₂O)₁₂ at a twelfth of the liquid's concentration. One minimum so stands for the liquid's many arrangements. Bound waters may come off as it relaxes, which leaves more than 12 outer ones, and those further ones are subtracted at water's own chemical potential. The solute's conformation isn't searched again among the waters, so it may keep an inner hydrogen bond that they would really open. A free ligand, or an ion with only water's ligands, usually has the mean of two or three independent searches. Any CCSD(T) value with outer waters is ωB97M-V's, plus what CCSD(T) changes in the reaction without them, in which each proton is for this counted as H₃O⁺ less H₂O. There is none if a species has another form among the waters.", "free_energies": "All methods share the terms for nuclear motion: a rigid rotor with B3LYP-D4's unscaled harmonic vibrations, from differences of its forces, with Grimme's free-rotor entropy for modes under about 100 cm⁻¹. Small imaginary wavenumbers, which waters' nearly free turns often give, count as real. The terms include the spin's multiplicity and the symmetry number, which for a complex and its clusters is that of its donors on the nearest ideal polyhedron, halved if it's chiral and its ligand isn't. A linear complex has the whole molecule's, if that is larger. Other forms, conformers and orbital degeneracy aren't counted. Solutes are at 1 mol/L, and water is the pure liquid.", "energies": "Final energies are single points by PySCF, in the def2-TZVPD basis with density fitting, in SMD's continuum of water at 25 °C, with SMD18's radii for Br and I and at least 2 Å for each metal. Elements past Kr have def2's scalar-relativistic core potentials, and there is no other relativity, no spin–orbit coupling and no counterpoise correction. The second continuum is C-PCM, with 1.2 times the van der Waals radii (1.32 Å for H, and at least 2.4 Å for metals) and no surface tensions. The values in a vacuum are on the same structures. There most ions with two or more negative charges don't bind their last electrons, which only the basis holds in. Open shells are unrestricted. Several fillings of the centre's open shell were tried where its levels lie close. ", "water": "With outer waters, a water molecule's chemical potential is the step from (H₂O)₁₂ to (H₂O)₁₃, by the means of about 16 searches of each. Without them, it's that of one molecule in the continuum, at 55.34 mol/L.", "properties": "Charges, spins and Wiberg's bond orders are of ωB97M-V's orbitals in SMD, in intrinsic atomic orbitals that are built on the free atoms' Hartree–Fock orbitals. The frontier levels are that calculation's too, where the lowest empty one is often a diffuse state, and the dipole is about the centre of mass.", "tests": "Of 464 species that were searched again with twice the starts, 13 came out over 14 kJ/mol lower with outer waters, which is 2.5 powers of ten in a constant, and 13 as much higher. The largest fall was 25 kJ/mol. Of 925 searches of outer waters on ions that had several, 1 ended over 25 kJ/mol above their middle one, or the lower of two. Such a stray is left out, but wouldn't be noticed in a complex with a ligand, which nearly always has only one. In 189 reactions with no outer waters, ωB97M-V/def2-QZVPPD was 2.9 kJ/mol from the main method on average (4.2% of their free energies' mean size). In 189 reactions with no outer waters, ωB97M-V by Psi4 was 0.9 kJ/mol from the main method on average (1.3% of their free energies' mean size).", "runs": "The runs below include those on rival forms, whose warnings needn't apply to the forms that are used."}, "doubts": ["Some of these results are doubtful; see the notes after them."], "results": [{"model": "with 12 outer waters", "equation": "[Ni(H₂O)₆]²⁺ + C₂H₈N₂ ⇌ [Ni(C₂H₈N₂)(H₂O)₄]²⁺ + 2 H₂O", "known_error": "Against 553 binding constants that were measured, or follow from measured constants, ωB97M-V's values with 12 outer waters were 2.5 powers of ten off on average (50% of their mean size), with a mean error of +1.8. The other methods' average misses were: PBE0-D3(BJ) 3.3, r²SCAN-D4 2.9, CCSD(T) 2.5 (on 131). Between like-charged cases that differ only in the ion or the ligand, the 2741 changes were off by 67% of their measured mean size, and 92% of the 1754 of a power of ten or more had the right sign. Within one oxidation state, the 2708 changes were off by 67% of their measured mean size, and 92% of the 1736 of a power of ten or more had the right sign. The check of ωB97M-V, whose marks were 2 powers of ten, 50% and 85%, was missed. For the 172 with a ligand that we class, like this one, as binding by two donors, the mean error was +2.3, with a standard deviation of 1.8. For the 78 with this case's charges, the mean error was +2.4, with a standard deviation of 1.8. For the 43 with this ion, the mean error was +3.4, with a standard deviation of 2.5. For the 21 with this ligand, the mean error was +2.8, with a standard deviation of 1.6.", "scatter": "Independent searches of one solute's outer waters scatter by about 6 kJ/mol, which here is a standard deviation of about 1.3 in the value.", "log₁₀ K of binding": {"ωB97M-V": 12.0, "PBE0-D3(BJ)": 13.2, "r²SCAN-D4": 11.8}, "agreement": "The 3 methods agree in sign, and span 1.4, or 12% of ωB97M-V's value. They share the structures and the model of the water, whose errors aren't in that spread."}, {"model": "with no outer waters", "equation": "[Ni(H₂O)₆]²⁺ + C₂H₈N₂ ⇌ [Ni(C₂H₈N₂)(H₂O)₄]²⁺ + 2 H₂O", "known_error": "Against 553 binding constants that were measured, or follow from measured constants, ωB97M-V's values with no outer waters were 9.3 powers of ten off on average (185% of their mean size), with a mean error of +9.3. The other methods' average misses were: PBE0-D3(BJ) 10.0, r²SCAN-D4 10.1, LC-ωPBE-D3(BJ) 10.4, CCSD(T) 9.1 (on 188). Between like-charged cases that differ only in the ion or the ligand, the 2741 changes were off by 121% of their measured mean size, and 93% of the 1754 of a power of ten or more had the right sign. Within one oxidation state, the 2708 changes were off by 120% of their measured mean size, and 93% of the 1736 of a power of ten or more had the right sign. The check of ωB97M-V, whose marks were 2 powers of ten, 50% and 85%, was missed. For the 172 with a ligand that we class, like this one, as binding by two donors, the mean error was +9.8, with a standard deviation of 4.6. For the 78 with this case's charges, the mean error was +4.3, with a standard deviation of 3.5. For the 43 with this ion, the mean error was +9.3, with a standard deviation of 5.4. For the 21 with this ligand, the mean error was +5.5, with a standard deviation of 1.2.", "log₁₀ K of binding": {"ωB97M-V": 13.7, "PBE0-D3(BJ)": 15.0, "r²SCAN-D4": 14.2, "LC-ωPBE-D3(BJ)": 16.8}, "agreement": "The 4 methods agree in sign, and span 3.1, or 23% of ωB97M-V's value. They share the structures and the model of the water, whose errors aren't in that spread.", "in_another_continuum": {"ωB97M-V in C-PCM": 16.5}}], "free_energy's_parts_kJ_per_mol": {"ωB97M-V energy in a vacuum": -114.4, "ωB97M-V SMD solvation": 43.2, "B3LYP-D4 nuclear motion, with spin and symmetry": -7.2, "total with no outer waters": -78.4, "ωB97M-V change to the model with outer waters": 9.7, "total with 12 outer waters": -68.7}, "species": [{"species": "[Ni(H₂O)₆]²⁺", "spin": "triplet", "spins_tried": ["triplet"], "ωB97M-V_⟨S²⟩": 2.003, "coordination_number": 6, "shape": "octahedral", "bonds_to_the_centre": [{"donor": "H₂O", "B3LYP-D4_lengths_Å": [2.083, 2.084, 2.085, 2.086, 2.086, 2.088], "ωB97M-V_bond_orders": [0.17, 0.17, 0.17, 0.17, 0.17, 0.16]}], "ωB97M-V_charges_e": {"Ni": 1.42, "H₂O, on average": 0.1}, "ωB97M-V_spin_on_the_centre": 1.78, "most_positive_proton": {"on": "O", "ωB97M-V_charge_e": 0.436, "B3LYP-D4_bond_length_Å": 0.972}, "ωB97M-V_levels_eV": {"highest filled": -11.33, "lowest empty": 0.349}, "ωB97M-V_dipole_D": 3.65, "ωB97M-V_SMD_solvation_energy_kJ_per_mol": -916.6, "B3LYP-D4_zero_point_energy_kJ_per_mol": 390.5, "B3LYP-D4_symmetric_stretch_of_the_bonds_to_the_centre_cm⁻¹": 361, "symmetry_number": 24, "searched": {"relaxations by the learned potential": 264, "constitutions ranked by DFT": 7, "forms that DFT began to relax": 5}, "its_clusters_with_outer_waters": [{"hydrogen_bonds_given_to_the_outer_waters": 12, "hydrogen_bonds_taken_from_them": 6, "ωB97M-V_charge_on_them_e": 0.51, "B3LYP-D4_bonds_to_the_centre_Å": {"H₂O": [2.1, 2.103, 2.104, 2.112, 2.113, 2.114]}, "ωB97M-V_chemical_potential_less_that_with_no_outer_waters_kJ_per_mol": -19.2}, {"hydrogen_bonds_given_to_the_outer_waters": 12, "hydrogen_bonds_taken_from_them": 5, "ωB97M-V_charge_on_them_e": 0.55, "B3LYP-D4_bonds_to_the_centre_Å": {"H₂O": [2.098, 2.099, 2.101, 2.102, 2.119, 2.124]}, "ωB97M-V_chemical_potential_less_that_with_no_outer_waters_kJ_per_mol": -19.9}, {"hydrogen_bonds_given_to_the_outer_waters": 12, "hydrogen_bonds_taken_from_them": 5, "ωB97M-V_charge_on_them_e": 0.56, "B3LYP-D4_bonds_to_the_centre_Å": {"H₂O": [2.079, 2.094, 2.108, 2.108, 2.121, 2.14]}, "ωB97M-V_chemical_potential_less_that_with_no_outer_waters_kJ_per_mol": -19.3}]}, {"species": "C₂H₈N₂", "spin": "singlet", "most_positive_proton": {"on": "N", "ωB97M-V_charge_e": 0.289, "B3LYP-D4_bond_length_Å": 1.022}, "ωB97M-V_most_negative_donor's_charge_e": -0.72, "ωB97M-V_levels_eV": {"highest filled": -8.885, "lowest empty": 1.43}, "ωB97M-V_dipole_D": 0.48, "ωB97M-V_SMD_solvation_energy_kJ_per_mol": -39.3, "B3LYP-D4_zero_point_energy_kJ_per_mol": 288.7, "symmetry_number": 2, "searched": {"relaxations by the learned potential": 132, "constitutions ranked by DFT": 1, "forms that DFT began to relax": 5}, "its_clusters_with_outer_waters": [{"hydrogen_bonds_given_to_the_outer_waters": 0, "hydrogen_bonds_taken_from_them": 2, "ωB97M-V_charge_on_them_e": -0.24, "ωB97M-V_chemical_potential_less_that_with_no_outer_waters_kJ_per_mol": 13.5}, {"hydrogen_bonds_given_to_the_outer_waters": 1, "hydrogen_bonds_taken_from_them": 2, "ωB97M-V_charge_on_them_e": -0.2, "ωB97M-V_chemical_potential_less_that_with_no_outer_waters_kJ_per_mol": 15.6}, {"hydrogen_bonds_given_to_the_outer_waters": 1, "hydrogen_bonds_taken_from_them": 2, "ωB97M-V_charge_on_them_e": -0.24, "ωB97M-V_chemical_potential_less_that_with_no_outer_waters_kJ_per_mol": 13.2}]}, {"species": "[Ni(C₂H₈N₂)(H₂O)₄]²⁺", "spin": "triplet", "spins_tried": ["triplet", "singlet"], "ωB97M-V_⟨S²⟩": 2.003, "coordination_number": 6, "shape": "octahedral", "opposite_each_other": ["H₂O and H₂O", "H₂O and amine N of C₂H₈N₂", "H₂O and amine N of C₂H₈N₂"], "bonds_to_the_centre": [{"donor": "amine N of C₂H₈N₂", "B3LYP-D4_lengths_Å": [2.083, 2.084], "ωB97M-V_bond_orders": [0.24, 0.24]}, {"donor": "H₂O", "B3LYP-D4_lengths_Å": [2.123, 2.125, 2.129, 2.129], "ωB97M-V_bond_orders": [0.15, 0.15, 0.15, 0.15]}], "ωB97M-V_charges_e": {"Ni": 1.35, "C₂H₈N₂": 0.29, "H₂O, on average": 0.09}, "ωB97M-V_spin_on_the_centre": 1.74, "most_positive_proton": {"on": "O", "ωB97M-V_charge_e": 0.432, "B3LYP-D4_bond_length_Å": 0.971}, "ωB97M-V_levels_eV": {"highest filled": -9.76, "lowest empty": 0.498}, "ωB97M-V_dipole_D": 2.48, "ωB97M-V_SMD_solvation_energy_kJ_per_mol": -851.0, "B3LYP-D4_zero_point_energy_kJ_per_mol": 562.5, "symmetry_number": 2, "searched": {"relaxations by the learned potential": 1056, "constitutions ranked by DFT": 57, "forms that DFT began to relax": 20}, "B3LYP-D4_harmonic_wavenumbers_cm⁻¹": "75 86 91 94 112 118 127 134 151 152 159 168 198 246 262 274 301 314 337 356 431 441 444 451 473 505 573 577 590 594 616 653 877 887 969 1012 1035 1073 1090 1130 1270 1300 1332 1384 1419 1458 1466 1582 1585 1586 1589 1589 1592 3054 3059 3107 3119 3480 3482 3552 3554 3749 3750 3752 3753 3823 3825 3826 3828", "B3LYP-D4_atoms_Å": "Ni 0.000 0.000 0.000; N 0.654 0.998 -1.708; C 0.441 0.095 -2.862; C -0.883 -0.636 -2.680; N -0.884 -1.306 -1.360; H 1.633 1.287 -1.652; H 0.110 1.856 -1.826; H 0.447 0.643 -3.817; H 1.269 -0.629 -2.881; H -1.043 -1.350 -3.503; H -1.714 0.086 -2.692; H -0.332 -2.166 -1.400; H -1.833 -1.583 -1.099; O -0.650 -1.104 1.693; O 1.776 -1.171 0.075; O 0.888 1.343 1.387; O -1.738 1.221 0.143; H -1.492 -1.574 1.582; H -0.763 -0.563 2.491; H 1.941 -1.530 0.963; H 2.591 -0.700 -0.162; H 0.576 2.258 1.288; H 1.855 1.395 1.316; H -2.197 1.371 -0.700; H -2.411 0.840 0.731", "its_clusters_with_outer_waters": [{"hydrogen_bonds_given_to_the_outer_waters": 9, "hydrogen_bonds_taken_from_them": 3, "ωB97M-V_charge_on_them_e": 0.4, "B3LYP-D4_bonds_to_the_centre_Å": {"amine N of C₂H₈N₂": [2.09, 2.092], "H₂O": [2.118, 2.135, 2.143, 2.148]}, "ωB97M-V_chemical_potential_less_that_with_no_outer_waters_kJ_per_mol": -13.7}], "the_first_cluster's_B3LYP-D4_atoms_Å": "Ni 0.000 0.000 0.000; N 0.730 0.514 -1.891; C 0.746 -0.713 -2.715; C -0.472 -1.564 -2.378; N -0.498 -1.809 -0.921; H 1.665 0.924 -1.840; H 0.138 1.226 -2.326; H 0.761 -0.483 -3.793; H 1.664 -1.272 -2.479; H -0.453 -2.503 -2.954; H -1.393 -1.025 -2.646; H 0.197 -2.516 -0.670; H -1.405 -2.175 -0.630; O -0.775 -0.643 1.898; O 1.910 -0.816 0.494; O 0.578 1.868 0.879; O -1.932 0.760 -0.420; H -1.721 -0.950 1.852; H -0.796 0.123 2.514; H 1.826 -1.428 1.263; H 2.539 -0.110 0.765; H 0.530 2.603 0.213; H 1.538 1.809 1.099; H -2.147 1.386 -1.148; H -2.402 1.112 0.375; O -3.084 2.497 -2.217; H -3.713 2.009 -2.770; H -3.613 2.866 -1.461; O 0.749 3.779 -1.020; H 0.622 4.713 -0.799; H 0.218 3.608 -1.844; O -4.439 3.276 -0.007; H -4.075 2.689 0.696; H -4.284 4.179 0.309; O 3.260 2.705 -1.384; H 3.920 3.362 -1.652; H 2.409 3.201 -1.303; O -3.396 -1.262 1.829; H -3.685 -1.427 0.902; H -3.783 -1.969 2.395; O -4.393 -3.182 3.538; H -5.360 -3.171 3.622; H -4.182 -4.094 3.281; O -0.639 3.091 -3.206; H -1.575 2.964 -2.918; H -0.671 3.727 -3.937; O -0.928 1.845 3.119; H -0.561 2.230 3.928; H -0.310 2.074 2.382; O 3.281 1.492 1.022; H 3.444 1.978 0.172; H 3.938 1.806 1.662; O 1.198 -2.387 2.641; H 0.364 -1.882 2.489; H 0.988 -3.304 2.408; O -3.902 -1.171 -0.882; H -3.595 -1.880 -1.466; H -3.165 -0.517 -0.860; O -3.343 1.514 1.834; H -2.578 1.727 2.414; H -3.520 0.557 1.979"}], "notes_on_the_results": {"doubts": ["C₂H₈N₂: In a cluster with outer waters: It has an imaginary wavenumber of 102i cm⁻¹, which was counted as real, so it may not be a minimum."]}, "run_times": ["a search by a learned potential (OrbMol-v2, with a cheap continuum), with single points by B3LYP-D4 in C-PCM water in PySCF, 5 runs (3 to 28 atoms): 18 to 442 s each on 8 vCPUs (AMD EPYC, Intel Xeon).", "relaxation of the likeliest forms by B3LYP-D4 in C-PCM water, in PySCF, 3 runs (19 to 25 atoms): 401 to 481 s each on 8 vCPUs (AMD EPYC, Intel Xeon).", "a search by a learned potential (OrbMol-v2, with a cheap continuum), with single points and forces by B3LYP-D4 in C-PCM water in PySCF, 5 runs (19 to 28 atoms): 189 to 620 s each on 8 vCPUs (AMD EPYC, Intel Xeon).", "relaxation of the likeliest forms by B3LYP-D4 in C-PCM water, in PySCF, 2 runs (3 to 12 atoms): 17 to 76 s each on 4 vCPUs (AMD EPYC).", "vibrations by B3LYP-D4 in C-PCM water, in PySCF, 2 runs (3 to 12 atoms): 5 to 132 s each on 4 vCPUs (AMD EPYC).", "def2-TZVPD single points in PySCF, in four functionals in SMD water, and in ωB97M-V also in C-PCM and a vacuum, 17 runs (3 to 28 atoms): 11 to 1,095 s each on 4 vCPUs (AMD EPYC, Intel Xeon).", "vibrations by B3LYP-D4 in C-PCM water, in PySCF, 2 runs (19 to 25 atoms): 258 to 748 s each on 16 vCPUs (AMD EPYC).", "a search of outer waters by a learned potential (OrbMol-v2, with a cheap continuum), 7 runs (48 to 61 atoms): 456 to 1,250 s each on 32 vCPUs (AMD EPYC, Intel Xeon).", "relaxation with outer waters by B3LYP-D4 in C-PCM water, in PySCF, 6 runs (48 to 55 atoms): 734 to 1,260 s each on 16 vCPUs (AMD EPYC, Intel Xeon).", "vibrations with outer waters by B3LYP-D4 in C-PCM water, in PySCF, 16 runs (48 to 61 atoms): 1,394 to 2,698 s each on 32 vCPUs (AMD EPYC, Intel Xeon).", "def2-TZVPD single points in PySCF, in three functionals in SMD water, 6 runs (48 to 55 atoms): 549 to 1,486 s each on 16 vCPUs (AMD EPYC, Intel Xeon).", "relaxation of the likeliest forms by B3LYP-D4 in C-PCM water, in PySCF (28 atoms): 713 s on 16 vCPUs (AMD EPYC).", "relaxation with outer waters by B3LYP-D4 in C-PCM water, in PySCF (61 atoms): 1,212 s on 32 vCPUs (Intel Xeon).", "def2-TZVPD single points in PySCF, in three functionals in SMD water (61 atoms): 1,294 s on 32 vCPUs (AMD EPYC)."]}